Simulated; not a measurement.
{"formula": "Pd4Cu3In", "space_group": "P4/mmm", "property": "optical response and colour of a metal", "method": {"name": "r²SCAN", "program": "dft", "known_error": "In our tests on 21 metals, its reflectance near 633 nm missed the measured one by 4 percentage points in the median, but by 19 to 28 in copper, TiN and AuAl₂, and in an earlier test by 38 in VN."}, "notes": ["The spectrum is that of independent particles, without local fields or spin–orbit coupling. The free electrons' damping isn't calculated, but taken as 0.1 eV. The transitions between bands are smeared by 0.1 eV, and their lifetimes, which would smooth peaks and dips, are left out.", "A reflectance is a flat surface's at normal incidence, and the colour is that of its mirror reflection in daylight. They and ε are means over polarisations. The film is free-standing and has that mean ε, and the sunlight is AM1.5G. The sphere is far smaller than the wavelength, and a value for a range is a mean over photon energy.", "r²SCAN puts the filled d bands of Cu too high, so any transitions from them begin too low, in a true metal by some tenths of an eV.", "The lowest plasmon is taken as the first energy at which ε₁ rises through zero with an ε₂ under 2, or under 5 if that zero is sharp."], "values": {"unscreened_plasma_energy_of_free_electrons_eV": 5.84, "least_unscreened_plasma_energy_over_polarisations_eV": 5.57, "polarisation_of_plasmon_and_onset": "along c", "lowest_plasmon_eV": null, "interband_onset_eV": null, "reflectance_percent": {"450 nm": 55, "550 nm": 60, "633 nm": 63, "650 nm": 63}, "permittivity_at_633_nm": {"ε1": -8.2, "ε2": 18}, "interband_ε2": {"0.5 eV": 39, "0.75 eV": 27, "1 eV": 29, "1.25 eV": 26, "1.5 eV": 23, "2 eV": 17, "3 eV": 9.2, "5 eV": 5.4}, "plasmonic_quality_−ε1/ε2_at_633_nm": 0.46, "colour_CIELAB": {"L*": 82, "a*": 0, "b*": 5, "C*": 5}, "sunlight_absorbed_by_an_opaque_piece_percent": 35, "daylight_through_a_10_nm_film_percent": 28, "width_of_hyperbolic_range_eV": 0.0, "absorption_of_a_small_sphere_in_water_um2_per_um3": {"400 to 700 nm": 21, "700 to 1350 nm": 5.0}, "mean_interband_ε2_from_800_to_2500_nm": 28}, "structure": {"cell": {"a": 4.22, "c": 6.381}, "sites": [["Pd", "4i", 0, 0.5, 0.2369], ["Cu", "1a", 0, 0, 0], ["Cu", "1b", 0, 0, 0.5], ["Cu", "1c", 0.5, 0.5, 0], ["In", "1d", 0.5, 0.5, 0.5]], "relaxed_in": "r²SCAN", "starting_structure": "a calculated one from the Alexandria database"}, "ground_state": {"method": "r²SCAN", "program": "dft", "energy_above_hull_meV_per_atom": 3, "magnetic_order": "none"}, "notes_on_the_results": {"notes": ["The free electrons' plasma energy is 5.84 eV (5.6 across c and 6.3 along c). The plasmon is given for light polarised along c, where the crystal conducts best. That polarisation's ε₁ first rises through zero at 4.36 eV, but with an ε₂ of 5.4 that is too damped to count as a plasmon. That polarisation has no plasmon up to 24 eV.", "For light polarised along c, the ε₂ of the transitions between bands is already over 1 at 0.3 eV, the lowest energy that is looked at, so no onset is given.", "The absorption of a small sphere of it in water has no strong, clear peak between 0.5 and 5 eV, but rises to 72 μm² per μm³ by 5 eV. The sphere's plasmon needs ε₁ near −3.5 and a small ε₂.", "From 6.29 eV to 6.72 eV, ε₁ is negative for one polarisation and positive for another, and that is the widest of several such stretches. But to count as hyperbolic it has to be larger in size than ε₂ in both, and no such range is 0.05 eV wide. Within that stretch it comes nearest at 6.50 eV, where ε is 0.18 + 3.6i across c and −0.18 + 3.7i along c."]}, "run_times": {"this_property": ["r²SCAN single point with independent-particle optics (8 atoms, 500 k-points, 129 bands, k·p interpolation between the k-points): 95 s on 4 vCPUs (AMD EPYC)."]}}